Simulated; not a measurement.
{"formula": "KLiSrI4", "space_group": "P2_1/m", "property": "Bader charges", "method": {"name": "r²SCAN+rVV10, with Bader's analysis of the density", "program": "our DFT code", "known_error": "In our tests on over 100 crystals, our DFT code's and VASP's mean charges of an element differed by 0.01 e in the median, and by about 0.3 e at most, in perchlorates, where our DFT code's match a calculation with all the electrons."}, "notes": ["A Bader charge is not an oxidation state: in a salt it's usually smaller, and in an alloy it also counts how the atoms share the space.", "Our own script averages the atoms' charges, and gives any maximum of the density on a bond between two like atoms of a non-metal or metalloid to those atoms.", "The values leave out spin–orbit coupling.", "The remaining notes are on the crystal's structure and ground state.", "The gap of a halide in r²SCAN+rVV10 is typically 25 to 35% too narrow, by our tests.", "With spin–orbit coupling a gap in r²SCAN+rVV10 is usually too narrow, so it needn't be nearer the real one than the gap without."], "values": {"mean_charges_e": {"K": 0.85, "Li": 0.88, "Sr": 1.57, "I": -0.82}, "mean_basin_volumes_Å3": {"K": 23.6, "Li": 3.8, "Sr": 21.2, "I": 55.2}}, "structure": {"cell": {"a": 7.619, "b": 7.927, "c": 9.391, "beta": 108.1}, "sites": [["K", "2e", 0.2314, 0.25, 0.0556], ["Li", "2e", 0.7644, 0.25, 0.6881], ["Sr", "2e", 0.2284, 0.25, 0.5577], ["I", "2e", 0.5554, 0.25, 0.4], ["I", "2e", 0.5658, 0.25, 0.8766], ["I", "4f", 0.0124, 0.5058, 0.7331]], "relaxed_in": "r²SCAN+rVV10", "starting_structure": "a calculated one from the Alexandria database"}, "ground_state": {"method": "r²SCAN+rVV10", "program": "our DFT code", "energy_above_hull_meV_per_atom": 31, "magnetic_order": "none"}, "run_times": {"this_property": ["Our DFT code, r²SCAN+rVV10 single point with Bader charges (14 atoms, 72 k-points): 8 s on 16 vCPUs (AMD EPYC)."]}}